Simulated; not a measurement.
{"formula": "Y2Mn3RuGe4", "space_group": "P-4m2", "property": "plasma frequency and Fermi velocity", "method": {"name": "r²SCAN", "program": "The DFT code and BoltzTraP2 26.3.1", "known_error": "In our tests on 28 metals, its plasma frequencies missed the measured ones by 13% in the median and were mostly too high, most of all in the magnets Fe and FeSn, at 1.7 and 2.6 times the measured."}, "notes": ["BoltzTraP2 interpolated the bands from 765 irreducible k-points. The sums over the Fermi surface are at 300 K, without spin–orbit coupling. The plasma frequency is Drude's, unscreened. All electrons are taken to have one mean free path λ, which isn't calculated. Correlations that make electrons heavier are left out.", "These are the figures of the magnetic order that is given, and can change much with that order.", "The remaining notes are on the crystal's structure and ground state.", "r²SCAN can give a metal moments that are too large, or that the real one lacks, and can choose the wrong order."], "values": {"plasma_frequency_eV": 1.03, "rms_fermi_velocity_1e5_m_per_s": 1.68, "resistivity_times_mean_free_path_1e-16_ohm_m2": 94.5, "lowest_plasma_frequency_eV": 0.87, "highest_plasma_frequency_eV": 1.1, "resistivity_times_mean_free_path_along_best_axis_1e-16_ohm_m2": 86.0, "resistivity_times_mean_free_path_along_worst_axis_1e-16_ohm_m2": 117, "spin_polarisation_of_current_percent": -33}, "structure": {"cell": {"a": 4.058, "c": 10.762}, "sites": [["Y", "2g", 0, 0.5, 0.2571], ["Mn", "1a", 0, 0, 0], ["Mn", "1b", 0.5, 0.5, 0], ["Mn", "1c", 0.5, 0.5, 0.5], ["Ru", "1d", 0, 0, 0.5], ["Ge", "2g", 0, 0.5, 0.63], ["Ge", "2g", 0, 0.5, 0.863]], "relaxed_in": "r²SCAN", "starting_structure": "a calculated one, made by putting other elements into a structure from the Materials Project or the Crystallography Open Database and relaxing it with the learned potential PET-OMat"}, "ground_state": {"method": "r²SCAN", "program": "dft", "energy_above_hull_meV_per_atom": 0, "magnetic_order": "ferrimagnetic"}, "notes_on_the_results": {"notes": ["The plasma frequency is 1.10 eV in the ab plane and 0.87 along c, with a root mean square of 1.03.", "The resistivity times λ is 86.0 × 10⁻¹⁶ Ω m² in the ab plane and 117 along c, with a harmonic mean of 94.5.", "The mean plasma frequency is 0.60 eV for the majority spin and 0.84 eV for the minority spin, which add in squares. In these sums the two spins have 0.15 and 0.10 states per eV and atom, with root-mean-square velocities of 1.26 and 2.16 × 10⁵ m/s. With one relaxation time, the current's spin polarisation is 33%, in favour of the minority spin."]}, "run_times": {"this_property": ["r²SCAN single point with band energies, 7 runs (10 atoms, 486 k-points, spin-polarised): from 22 s (bands at 50 k-points) to 66 s (bands at 382 k-points) on 16 vCPUs (AMD EPYC), summing to 5.4 min.", "BoltzTraP2, band interpolation and Boltzmann transport, 4 runs (10 atoms, 11 bands): from 3 s (50 irreducible k-points) to 6 s (765 irreducible k-points) on 4 vCPUs (AMD EPYC), summing to 17 s.", "r²SCAN single point with band energies (10 atoms, 486 k-points, bands at 320 k-points, spin-polarised): 58 s on 16 vCPUs (AMD EPYC).", "Together these used 1.7 vCPU-hours."]}}